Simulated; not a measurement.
{"property": "capture of carriers at a defect's level", "host": "zinc-blende InP", "formula": "InP", "space_group": "F-43m", "defect": "a vacancy of In", "symbol": "v_In", "level": "(-1/-2)", "series": ["Capture at the levels of v_In in zinc-blende InP", "Capture at the (-1/-2) level of v_In in zinc-blende InP, alone and with a neighbouring defect", "Capture at the (-1/-2) level of defects on a site of In in zinc-blende InP", "Capture at the (-1/-2) level of a vacancy on a cation's site, in several hosts"], "method": "Every value is calculated by DFT, and not measured, in our plane-wave PAW DFT code. Each is under its method's name: the screened hybrid HSE06; DD-r²SCAN, which is r²SCAN with a share of 1/ε∞ = 0.103 of unscreened exact exchange; the middle-range hybrid HISS; or plain r²SCAN, whose gap is too narrow. The cell has 216 sites, on r²SCAN's lattice, with one mean-value k-point and smooth cutoffs centred on 300 eV (HSE06 and HISS) and 360 eV (DD-r²SCAN and r²SCAN). Each charge's start came from a search of many sites, shapes and spins in r²SCAN and HSE06, on an earlier build. HSE06 relaxed those starts. To find two states that a downhill path joins, one charge's structure is then given the other charge and relaxed. Each method relaxed both states at those spins, and followed each along the line through the minima, with closed shells kept unpolarised. Lower electronic states were searched for at both minima's structures, and not at the other points. The points take a looser SCF tolerance than the default, which moved a test's energy by under 0.2 meV. Where the carrier leaves its orbital on the defect, the difference of the two curves is extended as a straight line. Levels have Kumagai and Oba's correction (Phys. Rev. B 89, 195205), and count from that method's own band edges. The ions beyond the cell are added, as a second vibration that a point charge displaces, to the relaxation energies, Huang–Rhys factors, light, barriers and cross-sections. Cross-sections follow Alkauskas, Yan and Van de Walle (Phys. Rev. B 90, 075202), on each method's anharmonic curves. All take HSE06's electron–phonon coupling with the bands within 26 meV of the edge, uncorrected for the cell's charge, and a point charge's Sommerfeld factor at HSE06's harmonic mean mass. That analysis is by our own code. There is no spin–orbit coupling, dispersion term, vibrational entropy or narrowing of the gap by vibrations.", "lab_check": {"result": "This kind missed most of the marks that were set before it was compared with measurements. Only its levels passed. The figures are HSE06's, mostly for Si, Ge and GaN, and no gate oxide or silicon nitride was checked.", "levels": "Passed in HSE06 and DD-r²SCAN, and missed in the other two. 55 of 57 were found, and missed by 0.13 eV on average (10% of the gap), and by up to 0.67. DD-r²SCAN's missed by 0.13, HISS's by 0.18 and r²SCAN's by 0.28. Differences within a host missed by 0.14 eV, which is 90% of their mean size, though those over 0.2 eV had the right sign in 93% of pairs. The only three in oxides (Ga₂O₃ and ZnO) were all about 0.4 eV too shallow (34 to 71% of their depth). HSE06's gaps of GaN and AlN are 8% too narrow, and the other hybrids' 5 to 16% too wide. Oxides' gaps may be further off.", "relaxation_energies": "Missed. 20 were too large by 0.17 eV on average (53% of the measured mean), as an offset and not a factor, and the other hybrids' were larger still. In GaN about 0.07 eV of that comes from how the measured ones are defined. Changes within a host were good to 28%, and those over 0.1 eV had the right sign in 96% of pairs. Ten phonon energies were 37% too low, largely as they leave out the ions beyond the cell.", "light": "Missed. All 16 energies were too low, by 0.45 eV on average (17%; DD-r²SCAN's missed by 12% and HISS's by 11%) and by up to 1.3 in ZnO, though changes over 0.2 eV within a host all had the right sign. Ten widths in GaN were within 11% on average, but their order was unreliable.", "cross_sections": "Missed badly. 30 of 44 got a value. The 16 that release under three times their relaxation energy were off by a median factor of 10, and by up to 10⁵. The other 14 were off by a median factor of about 6,000, and by up to 10¹⁰ or more, nearly all too low, as were all 7 at attractive centres.", "barriers": "Missed. The cross-sections' own had a value for only 11, which missed by 0.02 eV on average, or as much as their size. Of the 16 classical barriers on the curves, 8 were under 0.1 eV, and the rest were 0.12 to 2.3 eV. So a high barrier or a small cross-section here doesn't show that the real capture is slow."}, "known_error": "A random sample, of 69 levels of 25 defects, was repeated in HSE06 in a cell about twice as large, at one k-point. In gaps over 2 eV the levels moved by 0.3% of the gap on average, the relaxation energies by 1.5% of their mean and the barriers by 5% of theirs. In narrower gaps those were 1.3%, 7% and 27%, the last mostly in a few cases. Cross-sections typically moved under twofold, but at worst by over 10⁵ (in Ge). By the later, fuller set of those repeats, about one in nine distances between the minima, and one in seven Huang–Rhys factors, moved by 10% or more. Searching 26 crossings in all coordinates changed their barriers by about 20% of their mean, and lowered 5 by over 0.1 eV. In a small cell, VASP's HSE06 repeated 172 sums of the two relaxation energies to 0.3% of their mean in the wider gaps, and to 0.5% in the narrower. In one more it ended in another electronic state, and was 55% higher. A barrier that rests on an extended curve is rough. Searching 61 defects again, with three times the random moves, found a lower state at 7 of their 183 stable charges (4%).", "definitions": "Q is the mass-weighted distance along the straight line from the higher charge's minimum (x = 0) to the lower's (x = 1). A charge's relaxation energy is its energy at the other's structure above its own minimum. Its phonon energy is from the cell's curvature along Q about that minimum, and its Huang–Rhys factor counts the phonons in its relaxation. A barrier on the curves is the least classical energy at which the two states meet, with the carrier at its band's edge. Tunnelling or a crossing off the line can make a real activation energy far lower, and a repulsive centre's field adds to it. Marcus's is (released − λ)²/4λ, for the mean relaxation energy λ, where the two are within twofold. A capture is inverted if it releases more than the final charge's relaxation energy. Light's energies are vertical ones, between the level and that band's edge. They're given where they lie in the gap and both charges keep the carrier on the defect, and don't show that it glows. A width is at half height, for a Gaussian. It takes one vibration along the line for all those in the cell, and so is narrower than they would give wherever soft and stiff ones both take part. A cross-section is for direct capture by many phonons alone, into one final structure, and is the coefficient over √(3kT/m), with the density-of-states mass. It leaves out capture through excited or hydrogen-like states, other vibrations, Auger capture and light, so a real one can be far larger. The carrier is taken to be in its band, though many oxides trap holes by themselves. A host's atom between the sites, with an empty site beside it, has sometimes just swung aside by about 1 Å, with its bonds whole. A small v is a vacancy.", "notes_with_values_in_HSE06_unless_they_name_another_method": ["Some of these results are doubtful; see the notes after them."], "band_gap_eV": {"HSE06": 1.35, "DD-r²SCAN": 1.48, "HISS": 1.73, "r²SCAN": 1.03}, "level_above_valence_band_eV": {"HSE06": 0.68, "DD-r²SCAN": 0.72, "HISS": 0.96, "r²SCAN": 0.46}, "distance_between_the_minima_u½Å": {"HSE06": 4.68, "DD-r²SCAN": 4.58, "HISS": 4.81, "r²SCAN": 3.59}, "longest_move_of_an_atom_Å": {"HSE06": 0.43, "DD-r²SCAN": 0.41, "HISS": 0.46, "r²SCAN": 0.28}, "part_of_each_relaxation_energy_from_ions_beyond_the_cell_eV": 0.03, "states": [{"charge": -1, "net_spin_μB": 2, "structure_in_HSE06": "A 4-fold site of In is empty.", "relaxation_is_a_rough_one_from_an_extended_curve_in": "HSE06, DD-r²SCAN and r²SCAN", "relaxation_energy_eV": {"HSE06": 0.27, "DD-r²SCAN": 0.25, "HISS": 0.38, "r²SCAN": 0.13}, "phonon_energy_meV": {"HSE06": 11, "DD-r²SCAN": 11, "HISS": 13, "r²SCAN": 9}, "Huang_Rhys_factor": {"HSE06": 22.0, "DD-r²SCAN": 20.0, "HISS": 29.0, "r²SCAN": 12.0}}, {"charge": -2, "net_spin_μB": 1, "structure_in_HSE06": "A 4-fold site of In is empty.", "relaxation_energy_eV": {"HSE06": 0.4, "DD-r²SCAN": 0.37, "HISS": 0.49, "r²SCAN": 0.18}, "phonon_energy_meV": {"HSE06": 13, "DD-r²SCAN": 13, "HISS": 13, "r²SCAN": 12}, "Huang_Rhys_factor": {"HSE06": 30.0, "DD-r²SCAN": 28.0, "HISS": 35.0, "r²SCAN": 14.0}}], "electron_capture": {"reaction": "v_In(-1) + e⁻ → v_In(-2)", "centre": "repulsive", "energy_released_eV": {"HSE06": 0.67, "DD-r²SCAN": 0.76, "HISS": 0.77, "r²SCAN": 0.57}, "barrier_rests_on_an_extended_curve_in": "HSE06, DD-r²SCAN, HISS and r²SCAN", "barrier_on_the_curves_eV": {"HSE06": 0.04, "DD-r²SCAN": "0.1 to 0.3, by where the extension begins", "HISS": 0.04, "r²SCAN": "0.2 to 0.4, by where the extension begins"}, "Marcus's_barrier_eV": {"HSE06": 0.09, "DD-r²SCAN": 0.16, "HISS": 0.06, "r²SCAN": 0.26}, "emitted_light_eV": {"HSE06": 0.28, "DD-r²SCAN": 0.38, "HISS": 0.28, "r²SCAN": 0.38}, "its_width_at_0_K_eV": {"HISS": 0.19}, "absorbed_light_that_frees_the_carrier_eV": {"HISS": 1.15}, "doubts_on_the_cross_section": "The coupling was taken at a minimum beyond the stretch over which the curves follow one orbital, so it may be another orbital's.", "direct_multiphonon_cross_section_at_300_K_cm²": {"HSE06": 1.1e-17, "HISS": 8.7e-18}, "its_range_among_the_hybrids_in_decades": 0.1, "in_HSE06": {"coupling_eV_per_u½Å": 0.0061, "coupling_taken_at": "v_In(-1)", "Sommerfeld_factor_at_300_K": 0.18, "coefficient_at_300_K_cm³_per_s": 4.5e-10, "cross_section_cm²": {"150 K": 2.6e-18, "450 K": 1.7e-17}, "its_activation_energy_near_300_K_eV": 0.04}}, "hole_capture": {"reaction": "v_In(-2) + h⁺ → v_In(-1)", "centre": "attractive", "energy_released_eV": {"HSE06": 0.68, "DD-r²SCAN": 0.72, "HISS": 0.96, "r²SCAN": 0.46}, "barrier_rests_on_an_extended_curve_in": "HSE06, DD-r²SCAN, HISS and r²SCAN", "barrier_on_the_curves_eV": {"HSE06": "0.1 to 0.2, by where the extension begins", "DD-r²SCAN": "0.2 to 0.4, by where the extension begins", "HISS": 0.24, "r²SCAN": 0.3}, "Marcus's_barrier_eV": {"HSE06": 0.09, "DD-r²SCAN": 0.14, "HISS": 0.15, "r²SCAN": 0.15}, "emitted_light_eV": {"HISS": 0.57}, "absorbed_light_that_frees_the_carrier_eV": {"HSE06": 1.07, "DD-r²SCAN": 1.1, "HISS": 1.45, "r²SCAN": 0.65}, "doubts_on_the_cross_section": "The coupling was taken at a minimum beyond the stretch over which the curves follow one orbital, so it may be another orbital's. An attractive centre often captures much faster through its hydrogen-like states.", "direct_multiphonon_cross_section_at_300_K_cm²": {"HISS": 3.3e-16, "r²SCAN": 3.2e-16}, "in_HSE06": {"coupling_eV_per_u½Å": 0.014, "coupling_taken_at": "v_In(-1)", "Sommerfeld_factor_at_300_K": 11.0}}, "agreement_between_methods": {"the_level_lies": {"in the gap's upper half": "HSE06 and HISS", "in the gap's lower half": "DD-r²SCAN and r²SCAN"}, "the_electron's_capture_is": {"inverted": "HSE06, DD-r²SCAN, HISS and r²SCAN"}, "the_hole's_capture_is": {"inverted": "HSE06, DD-r²SCAN, HISS and r²SCAN"}, "range_of_λ_among_the_hybrids_as_percent_of_its_mean": 36}, "atoms_in_HSE06": {"orbital_that_takes_the_carrier": "By Löwdin's projections at x = 0.5 and one k-point, which can make like atoms differ, it has 50% on P4 (mostly p) and 7% on P2 (mostly p), and 9% on the half of the atoms that is furthest from the defect.", "bonds_and_near_distances_that_change_most_Å_from_-1_to_-2": ["P3–P4 4.407 → 4.041", "P4–P1 4.032 → 3.707", "P2–P4 4.033 → 3.724", "In1–P4 2.554 → 2.511", "In1–P5 2.543 → 2.585", "In2–P6 2.544 → 2.586", "In1–P8 2.554 → 2.595", "In2–P7 2.555 → 2.595", "In2–P4 2.551 → 2.512"], "shortest_distances_between_a_vacancy's_neighbours_Å": ["P–P 3.72 → 3.71 (4.18 in the perfect crystal)", "P–P 4.03 → 3.71 (4.18 in the perfect crystal)", "P–P 4.03 → 3.72 (4.18 in the perfect crystal)", "P–P 4.03 → 4.04 (4.18 in the perfect crystal)", "P–P 4.03 → 4.04 (4.18 in the perfect crystal)", "P–P 4.41 → 4.04 (4.18 in the perfect crystal)"], "columns": "atom | place at x = 0, in Å from the defect's middle | move to x = 1, in Å | moments at x = 0 and 1, in μB | Bader charges likewise", "nearest_atoms": ["P1 | -1.31 1.27 -1.31 | -0.01 0.02 0.02 | 0.04 0.01 | -0.85 -0.82", "P2 | 1.32 1.27 1.32 | -0.02 0.03 0.01 | 0.06 0.02 | -0.84 -0.82", "P3 | -1.56 -1.55 1.56 | 0.00 -0.01 0.00 | 0.66 0.67 | -0.69 -0.68", "P4 | 1.56 -1.55 -1.56 | -0.27 0.22 0.26 | 0.67 0.02 | -0.69 -0.82", "In1 | -0.05 -2.94 -2.98 | 0.15 0.07 0.08 | 0.03 0.00 | 0.98 0.95", "In2 | 2.98 -2.94 0.04 | -0.09 0.08 -0.14 | 0.03 0.00 | 0.98 0.95", "In3 | 2.96 0.06 -2.96 | -0.11 -0.14 0.11 | 0.03 0.01 | 0.98 0.95", "P5 | -1.51 -1.45 -4.43 | 0.04 -0.03 0.03 | 0.00 0.00 | -0.99 -0.99", "P6 | 4.43 -1.45 1.51 | -0.03 -0.02 -0.04 | 0.00 0.00 | -0.99 -0.99", "P7 | 1.48 -4.43 1.48 | 0.02 0.01 -0.03 | 0.00 0.00 | -0.99 -0.99", "P8 | -1.48 -4.43 -1.48 | 0.03 0.01 -0.03 | 0.00 0.00 | -0.99 -0.99"]}, "curves_in_HSE06": {"columns": "x | Q in u½Å | the cell's energy in eV above its own minimum, of v_In(-1) | of v_In(-2). Brackets mark a point that the curve leaves out, as one charge's electrons are changing their state there or before it, and a dash one that wasn't obtained.", "points": ["-2.51 | -11.74 | 2.584 | –", "-1.86 | -8.71 | 1.401 | –", "-1.26 | -5.88 | 0.616 | –", "-0.70 | -3.26 | 0.179 | (0.587)", "0.00 | 0.00 | 0.000 | (0.368)", "0.25 | 1.17 | 0.019 | 0.225", "0.50 | 2.34 | 0.069 | 0.103", "0.75 | 3.51 | 0.138 | 0.026", "1.00 | 4.68 | (0.211) | 0.000", "1.58 | 7.40 | (0.423) | 0.149", "2.16 | 10.11 | – | 0.606", "2.76 | 12.90 | – | 1.382", "3.44 | 16.09 | – | 2.517"]}, "host_crystal": {"primitive_cell_Å": ["2.9534 -2.9534 0.0000", "-2.9534 0.0000 -2.9533", "2.9534 2.9534 0.0000"], "supercell_matrix": [[-3, -6, -3], [-3, 0, 3], [-3, 0, -3]], "nearest_image_Å": 17.7, "means_over_directions_in_r²SCAN": {"optical_permittivity": 9.74, "static_permittivity": 12.7, "mean_longitudinal_optical_phonon_meV": 42}, "masses_of_one_band_and_valley_in_HSE06": {"electron": {"density_of_states": 0.081, "harmonic_mean": 0.081}, "hole": {"density_of_states": 0.68, "harmonic_mean": 0.17}}}, "notes_on_the_results": {"notes_with_values_in_HSE06_unless_they_name_another_method": ["The search for starts, in HSE06 or r²SCAN, met a state well under its own lowest v_In(-1), at this charge or another, in which the host had rearranged further or another defect had formed. That state wasn't taken as a start.", "In the search for starts v_In(-1) had another spin within 0.1 eV, so its spin is undecided.", "In HSE06, DD-r²SCAN and HISS the carrier changes its orbital on the defect between the minima. The curves keep to one orbital, so barriers beyond that change are less sure.", "In DD-r²SCAN and r²SCAN the range of the electron's barrier includes an extension from a point at which two orbitals seem to mix, which tends to be too high.", "In r²SCAN the curves leave out one or more points at or between the minima, from where the energy or slope breaks from their trend, so barriers beyond that are less sure.", "In this host bonds that should be equal can come out slightly unequal. "]}, "run_times": ["HSE06 relaxation and search for lower electronic states in our DFT code, 3 runs (215 atoms): 38 to 52 s each on one H200.", "HSE06 in our DFT code: both charges' relaxations, the points of both curves, and the searches for lower electronic states (215 atoms): 311 s on one H200.", "HSE06 relaxation of the perfect supercell, and band edges in the primitive cell, in our DFT code (216 atoms): 16 s on one H200.", "HSE06 electron–phonon couplings with the band edges in our DFT code (215 atoms): 257 s on one H200.", "DD-r²SCAN in our DFT code: both charges' relaxations, the points of both curves, and the searches for lower electronic states (215 atoms): 385 s on one H200.", "DD-r²SCAN relaxation of the perfect supercell, and band edges in the primitive cell, in our DFT code (216 atoms): 21 s on one H200.", "HISS in our DFT code: both charges' relaxations, the points of both curves, and the searches for lower electronic states (215 atoms): 397 s on one H200.", "HISS relaxation of the perfect supercell, and band edges in the primitive cell, in our DFT code (216 atoms): 27 s on one H200.", "r²SCAN in our DFT code: both charges' relaxations, the points of both curves, and the searches for lower electronic states (215 atoms): 1,702 s on 32 vCPUs (AMD EPYC).", "r²SCAN relaxation of the perfect supercell, and band edges in the primitive cell, in our DFT code (216 atoms): 27 s on 32 vCPUs (AMD EPYC)."]}